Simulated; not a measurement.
{"material": "amorphous Ti₀.₆Sn₀.₄O₂ on GaN", "family": "amorphous insulators on GaN and silicon carbide", "design": {"channel": "GaN", "host": "Ti", "guest": "Sn", "share": 0.4, "nitrogen": 0}, "what": "one periodic stack of amorphous Ti₀.₆Sn₀.₄O₂ and GaN(0001), with two interfaces", "formula": "Ga120Sn15Ti22H18N120O83", "method": "Quenched from the melt with the learned potential PET-MAD, and partly relaxed in r²SCAN with the channel's inner planes held. The barriers use this stack's line-up, HSE06 edges for the channel, and dielectric-dependent PBE0 edges for the vibrating glass. The channel is two mirrored halves, whose backs are capped with hydrogen and face each other across a gap.", "check_against_measurements": {"summary": "Barriers for holes were compared with 18 photoemission values from three groups, mostly of simple oxides on GaN. A change of insulator within one group's values was 0.63 eV off, against 1.03 eV for predicting no change, but among the metal oxides alone it was hardly better than predicting no change. Barriers for electrons failed the same check (1.6 eV off, no better than no change), and oxynitrides, the interface's own dipole and the other properties are unchecked.", "properties": {"barrier for holes": {"bar": "missed, with an error in a change of 0.63 eV, where 0.5 was allowed and predicting no change gives 1.03", "least_change_taken_as_resolved": "0.65 eV"}}, "failed": {"barrier for electrons": "an error in a change of 1.63 eV, against a bar of 0.50 and 1.60 for predicting no change"}}, "known_limit": "Against 12 measured cases on GaN and SiC, ten of this method's conduction edges were within about 0.8 eV, as often high as low. MgO's was about 3 eV too low, and that of an oxide of Al and Ti 1.5 eV too high. So a change in the barrier for electrons between insulators was no better than predicting none.", "caveats": ["By our own rule, a cell is partly crystallised if its cations' strongest Bragg peak is over half a perfect crystal's. Glassy ones have 0.15 to 0.4 of it, and some lie between.", "The hybrid's gaps of these glasses can miss those of real films by about 2 eV either way. Silica's is 9.9 eV against a measured 8.9 (Afanas'ev and Stesmans, 2000), and MgO's barriers on GaN are 2.3 eV for holes and 0.1 for electrons, against a measured 1.2 and 2.8 (Supardan and colleagues, 2019)."], "against_photoemission": "This very pair wasn't compared. In the check's TiO₂ on GaN, the insulator's conduction edge over the channel's valence edge is 0.53 eV above one group's measured value, and the barrier for holes is 0.34 eV above one group's measured value. This design may miss by another amount.", "quench_ps": 14.1, "partly_crystallised": false, "strongest_bragg_peak_of_the_cations": 0.252, "barriers_ev": {"electrons": 0.049, "holes": 1.47}, "r2scan_gap_at_one_k_point_ev": 2.105, "largest_force_left_ev_angstrom": 0.07, "structure_from_learned_potential": {"lattice_angstrom": [[9.567, 5.524, 0.0], [-9.567, 5.524, 0.0], [0.0, 0.0, 46.399]], "sites_fractional": [["Ga", 0.0072, 0.5053, 0.6059], ["Ga", 0.1731, 0.8408, 0.6046], ["Ga", 0.9996, 0.9971, 0.6035], ["Ga", 0.1724, 0.3388, 0.6042], ["Ga", 0.3397, 0.6703, 0.6045], ["Ga", 0.335, 0.1685, 0.6032], ["Ga", 0.5015, 0.4993, 0.6022], ["Ga", 0.67, 0.8365, 0.6048], ["Ga", 0.5115, 0.0085, 0.6085], ["Ga", 0.6718, 0.3364, 0.6052], ["Ga", 0.836, 0.669, 0.6047], ["Ga", 0.8419, 0.1705, 0.6053], ["N", 0.1736, 0.673, 0.5914], ["N", 0.3422, 0.0041, 0.5916], ["N", 0.167, 0.1683, 0.5909], ["N", 0.3362, 0.5028, 0.5894], ["N", 0.5048, 0.8399, 0.5918], ["N", 0.5044, 0.3326, 0.5901], ["N", 0.6684, 0.6685, 0.5909], ["N", 0.8369, 0.0036, 0.5904], ["N", 0.6757, 0.1717, 0.5916], ["N", 0.8378, 0.5012, 0.5911], ["N", 0.0041, 0.8343, 0.5897], ["N", 0.0052, 0.3381, 0.5913], ["Ga", 0.1674, 0.6674, 0.5493], ["Ga", 0.3352, 0.0, 0.5494], ["Ga", 0.1664, 0.1669, 0.5488], ["Ga", 0.3333, 0.5004, 0.5482], ["Ga", 0.5007, 0.835, 0.5496], ["Ga", 0.501, 0.3329, 0.5484], ["Ga", 0.6674, 0.6674, 0.5489], ["Ga", 0.8337, 0.0008, 0.5488], ["Ga", 0.6675, 0.1669, 0.5496], ["Ga", 0.8339, 0.4998, 0.5493], ["Ga", 0.0005, 0.8331, 0.5485], ["Ga", 0.0002, 0.334, 0.5492], ["N", 0.0, 0.5, 0.5349], ["N", 0.1667, 0.8333, 0.5349], ["N", 0.0, 0.0, 0.5349], ["N", 0.1667, 0.3333, 0.5349], ["N", 0.3333, 0.6667, 0.5349], ["N", 0.3333, 0.1667, 0.5349], ["N", 0.5, 0.5, 0.5349], ["N", 0.6667, 0.8333, 0.5349], ["N", 0.5, 0.0, 0.5349], ["N", 0.6667, 0.3333, 0.5349], ["N", 0.8333, 0.6667, 0.5349], ["N", 0.8333, 0.1667, 0.5349], ["Ga", 0.0, 0.5, 0.4928], ["Ga", 0.1667, 0.8333, 0.4928], ["Ga", 0.0, 0.0, 0.4928], ["Ga", 0.1667, 0.3333, 0.4928], ["Ga", 0.3333, 0.6667, 0.4928], ["Ga", 0.3333, 0.1667, 0.4928], ["Ga", 0.5, 0.5, 0.4928], ["Ga", 0.6667, 0.8333, 0.4928], ["Ga", 0.5, 0.0, 0.4928], ["Ga", 0.6667, 0.3333, 0.4928], ["Ga", 0.8333, 0.6667, 0.4928], ["Ga", 0.8333, 0.1667, 0.4928], ["N", 0.1667, 0.6667, 0.479], ["N", 0.3333, 1.0, 0.479], ["N", 0.1667, 0.1667, 0.479], ["N", 0.3333, 0.5, 0.479], ["N", 0.5, 0.8333, 0.479], ["N", 0.5, 0.3333, 0.479], ["N", 0.6667, 0.6667, 0.479], ["N", 0.8333, 1.0, 0.479], ["N", 0.6667, 0.1667, 0.479], ["N", 0.8333, 0.5, 0.479], ["N", 0.0, 0.8333, 0.479], ["N", 1.0, 0.3333, 0.479], ["Ga", 0.1667, 0.6667, 0.4368], ["Ga", 0.3333, 1.0, 0.4368], ["Ga", 0.1667, 0.1667, 0.4368], ["Ga", 0.3333, 0.5, 0.4368], ["Ga", 0.5, 0.8333, 0.4368], ["Ga", 0.5, 0.3333, 0.4368], ["Ga", 0.6667, 0.6667, 0.4368], ["Ga", 0.8333, 1.0, 0.4368], ["Ga", 0.6667, 0.1667, 0.4368], ["Ga", 0.8333, 0.5, 0.4368], ["Ga", 0.0, 0.8333, 0.4368], ["Ga", 1.0, 0.3333, 0.4368], ["N", 0.0, 0.5, 0.423], ["N", 0.1667, 0.8333, 0.423], ["N", 0.0, 0.0, 0.423], ["N", 0.1667, 0.3333, 0.423], ["N", 0.3333, 0.6667, 0.423], ["N", 0.3333, 0.1667, 0.423], ["N", 0.5, 0.5, 0.423], ["N", 0.6667, 0.8333, 0.423], ["N", 0.5, 0.0, 0.423], ["N", 0.6667, 0.3333, 0.423], ["N", 0.8333, 0.6667, 0.423], ["N", 0.8333, 0.1667, 0.423], ["Ga", 0.0, 0.5, 0.3808], ["Ga", 0.1667, 0.8333, 0.3808], ["Ga", 0.0, 0.0, 0.3808], ["Ga", 0.1667, 0.3333, 0.3808], ["Ga", 0.3333, 0.6667, 0.3808], ["Ga", 0.3333, 0.1667, 0.3808], ["Ga", 0.5, 0.5, 0.3808], ["Ga", 0.6667, 0.8333, 0.3808], ["Ga", 0.5, 0.0, 0.3808], ["Ga", 0.6667, 0.3333, 0.3808], ["Ga", 0.8333, 0.6667, 0.3808], ["Ga", 0.8333, 0.1667, 0.3808], ["N", 0.1667, 0.6667, 0.367], ["N", 0.3333, 1.0, 0.367], ["N", 0.1667, 0.1667, 0.367], ["N", 0.3333, 0.5, 0.367], ["N", 0.5, 0.8333, 0.367], ["N", 0.5, 0.3333, 0.367], ["N", 0.6667, 0.6667, 0.367], ["N", 0.8333, 1.0, 0.367], ["N", 0.6667, 0.1667, 0.367], ["N", 0.8333, 0.5, 0.367], ["N", 0.0, 0.8333, 0.367], ["N", 1.0, 0.3333, 0.367], ["H", 0.3333, 1.0, 0.345], ["H", 0.1667, 0.1667, 0.345], ["H", 0.3333, 0.5, 0.345], ["H", 0.5, 0.8333, 0.345], ["H", 0.6667, 0.6667, 0.345], ["H", 0.6667, 0.1667, 0.345], ["H", 0.8333, 0.5, 0.345], ["H", 0.0, 0.8333, 0.345], ["H", 1.0, 0.3333, 0.345], ["Ga", 0.9991, 0.5031, 0.0001], ["Ga", 0.1659, 0.8386, 0.9999], ["Ga", 0.0039, 0.0082, 0.9998], ["Ga", 0.1644, 0.3343, 0.0022], ["Ga", 0.3295, 0.6652, 0.0002], ["Ga", 0.3365, 0.1737, 0.0014], ["Ga", 0.5024, 0.5017, 0.9986], ["Ga", 0.6613, 0.8329, 0.0], ["Ga", 0.4964, 0.9989, 0.9991], ["Ga", 0.6684, 0.3373, 0.0024], ["Ga", 0.8337, 0.6765, 0.9994], ["Ga", 0.8289, 0.1688, 0.9992], ["N", 0.1649, 0.6701, 0.0136], ["N", 0.3325, 0.0041, 0.0136], ["N", 0.1688, 0.1709, 0.0151], ["N", 0.3352, 0.5011, 0.0135], ["N", 0.4958, 0.8325, 0.0143], ["N", 0.5029, 0.3389, 0.015], ["N", 0.6655, 0.669, 0.0139], ["N", 0.8311, 0.0018, 0.0123], ["N", 0.6621, 0.1656, 0.0143], ["N", 0.8363, 0.5098, 0.0136], ["N", 0.9993, 0.8391, 0.0143], ["N", 0.9963, 0.3344, 0.0143], ["Ga", 0.1665, 0.6673, 0.0557], ["Ga", 0.3335, 0.0004, 0.0556], ["Ga", 0.1669, 0.1668, 0.0565], ["Ga", 0.3346, 0.5005, 0.0557], ["Ga", 0.4995, 0.8333, 0.0558], ["Ga", 0.5003, 0.3345, 0.0563], ["Ga", 0.6665, 0.6666, 0.0557], ["Ga", 0.8331, 0.0002, 0.0551], ["Ga", 0.6658, 0.1657, 0.0559], ["Ga", 0.8344, 0.5022, 0.0558], ["Ga", 0.9998, 0.8339, 0.0558], ["Ga", 0.999, 0.3332, 0.056], ["N", 0.0, 0.5, 0.0698], ["N", 0.1667, 0.8333, 0.0698], ["N", 0.0, 0.0, 0.0698], ["N", 0.1667, 0.3333, 0.0698], ["N", 0.3333, 0.6667, 0.0698], ["N", 0.3333, 0.1667, 0.0698], ["N", 0.5, 0.5, 0.0698], ["N", 0.6667, 0.8333, 0.0698], ["N", 0.5, 0.0, 0.0698], ["N", 0.6667, 0.3333, 0.0698], ["N", 0.8333, 0.6667, 0.0698], ["N", 0.8333, 0.1667, 0.0698], ["Ga", 0.0, 0.5, 0.1119], ["Ga", 0.1667, 0.8333, 0.1119], ["Ga", 0.0, 0.0, 0.1119], ["Ga", 0.1667, 0.3333, 0.1119], ["Ga", 0.3333, 0.6667, 0.1119], ["Ga", 0.3333, 0.1667, 0.1119], ["Ga", 0.5, 0.5, 0.1119], ["Ga", 0.6667, 0.8333, 0.1119], ["Ga", 0.5, 0.0, 0.1119], ["Ga", 0.6667, 0.3333, 0.1119], ["Ga", 0.8333, 0.6667, 0.1119], ["Ga", 0.8333, 0.1667, 0.1119], ["N", 0.1667, 0.6667, 0.1257], ["N", 0.3333, 1.0, 0.1257], ["N", 0.1667, 0.1667, 0.1257], ["N", 0.3333, 0.5, 0.1257], ["N", 0.5, 0.8333, 0.1257], ["N", 0.5, 0.3333, 0.1257], ["N", 0.6667, 0.6667, 0.1257], ["N", 0.8333, 1.0, 0.1257], ["N", 0.6667, 0.1667, 0.1257], ["N", 0.8333, 0.5, 0.1257], ["N", 0.0, 0.8333, 0.1257], ["N", 1.0, 0.3333, 0.1257], ["Ga", 0.1667, 0.6667, 0.1679], ["Ga", 0.3333, 1.0, 0.1679], ["Ga", 0.1667, 0.1667, 0.1679], ["Ga", 0.3333, 0.5, 0.1679], ["Ga", 0.5, 0.8333, 0.1679], ["Ga", 0.5, 0.3333, 0.1679], ["Ga", 0.6667, 0.6667, 0.1679], ["Ga", 0.8333, 1.0, 0.1679], ["Ga", 0.6667, 0.1667, 0.1679], ["Ga", 0.8333, 0.5, 0.1679], ["Ga", 0.0, 0.8333, 0.1679], ["Ga", 1.0, 0.3333, 0.1679], ["N", 0.0, 0.5, 0.1817], ["N", 0.1667, 0.8333, 0.1817], ["N", 0.0, 0.0, 0.1817], ["N", 0.1667, 0.3333, 0.1817], ["N", 0.3333, 0.6667, 0.1817], ["N", 0.3333, 0.1667, 0.1817], ["N", 0.5, 0.5, 0.1817], ["N", 0.6667, 0.8333, 0.1817], ["N", 0.5, 0.0, 0.1817], ["N", 0.6667, 0.3333, 0.1817], ["N", 0.8333, 0.6667, 0.1817], ["N", 0.8333, 0.1667, 0.1817], ["Ga", 0.0, 0.5, 0.2239], ["Ga", 0.1667, 0.8333, 0.2239], ["Ga", 0.0, 0.0, 0.2239], ["Ga", 0.1667, 0.3333, 0.2239], ["Ga", 0.3333, 0.6667, 0.2239], ["Ga", 0.3333, 0.1667, 0.2239], ["Ga", 0.5, 0.5, 0.2239], ["Ga", 0.6667, 0.8333, 0.2239], ["Ga", 0.5, 0.0, 0.2239], ["Ga", 0.6667, 0.3333, 0.2239], ["Ga", 0.8333, 0.6667, 0.2239], ["Ga", 0.8333, 0.1667, 0.2239], ["N", 0.1667, 0.6667, 0.2377], ["N", 0.3333, 1.0, 0.2377], ["N", 0.1667, 0.1667, 0.2377], ["N", 0.3333, 0.5, 0.2377], ["N", 0.5, 0.8333, 0.2377], ["N", 0.5, 0.3333, 0.2377], ["N", 0.6667, 0.6667, 0.2377], ["N", 0.8333, 1.0, 0.2377], ["N", 0.6667, 0.1667, 0.2377], ["N", 0.8333, 0.5, 0.2377], ["N", 0.0, 0.8333, 0.2377], ["N", 1.0, 0.3333, 0.2377], ["H", 0.3333, 1.0, 0.2597], ["H", 0.1667, 0.1667, 0.2597], ["H", 0.3333, 0.5, 0.2597], ["H", 0.5, 0.8333, 0.2597], ["H", 0.6667, 0.6667, 0.2597], ["H", 0.6667, 0.1667, 0.2597], ["H", 0.8333, 0.5, 0.2597], ["H", 0.0, 0.8333, 0.2597], ["H", 1.0, 0.3333, 0.2597], ["O", 0.0887, 0.6899, 0.845], ["O", 0.3613, 0.2239, 0.9627], ["O", 0.1359, 0.9037, 0.8038], ["Ti", 0.124, 0.2754, 0.8409], ["Sn", 0.4168, 0.4996, 0.7247], ["Ti", 0.3322, 0.0075, 0.8043], ["O", 0.573, 0.5093, 0.8162], ["O", 0.0717, 0.9179, 0.8592], ["Ti", 0.6745, 0.7769, 0.766], ["O", 0.2357, 0.4271, 0.6955], ["O", 0.2086, 0.4502, 0.8543], ["O", 0.1209, 0.0379, 0.9127], ["Sn", 0.2897, 0.2592, 0.7748], ["Sn", 0.3445, 0.5585, 0.8839], ["O", 0.6057, 0.3604, 0.8615], ["O", 0.9325, 0.1793, 0.8505], ["O", 0.3167, 0.1637, 0.6432], ["Ti", 0.157, 0.4661, 0.78], ["O", 0.9389, 0.0298, 0.8056], ["O", 0.6883, 0.3551, 0.9635], ["O", 0.7591, 0.8306, 0.9096], ["O", 0.3807, 0.2361, 0.908], ["O", 0.8648, 0.1817, 0.6463], ["O", 0.1802, 0.3142, 0.8018], ["Ti", 0.4336, 0.7476, 0.82], ["O", 0.3825, 0.0376, 0.7675], ["O", 0.2185, 0.6173, 0.9076], ["Sn", 0.2092, 0.2139, 0.9362], ["Sn", 0.15, 0.0205, 0.6699], ["Sn", 0.4846, 0.3003, 0.668], ["O", 0.3696, 0.6546, 0.6431], ["O", 0.4528, 0.6755, 0.7015], ["O", 0.7452, 0.1082, 0.8017], ["Ti", 0.6749, 0.6882, 0.9363], ["O", 0.0003, 0.7575, 0.9103], ["O", 0.8026, 0.1824, 0.9605], ["Ti", 0.4408, 0.9309, 0.866], ["Ti", 0.6415, 0.8315, 0.8815], ["Sn", 0.0443, 0.2945, 0.6763], ["O", 0.8086, 0.6397, 0.8555], ["O", 0.4683, 0.9678, 0.9606], ["O", 0.154, 0.3308, 0.9625], ["Ti", 0.9974, 0.7786, 0.8359], ["O", 0.6063, 0.7756, 0.8038], ["Sn", 0.8902, 0.7318, 0.7202], ["O", 0.1347, 0.0781, 0.7623], ["O", 0.2185, 0.2053, 0.857], ["O", 0.8941, 0.321, 0.6952], ["O", 0.8656, 0.8479, 0.7533], ["O", 0.2832, 0.8977, 0.8911], ["O", 0.9045, 0.6068, 0.7492], ["O", 0.6159, 0.796, 0.9609], ["O", 0.1869, 0.3664, 0.644], ["Ti", 0.8258, 0.9432, 0.6708], ["O", 0.2804, 0.4226, 0.7564], ["O", 0.9936, 0.4791, 0.9602], ["O", 0.3576, 0.74, 0.8585], ["Ti", 0.0203, 0.8695, 0.9397], ["O", 0.5859, 0.611, 0.7504], ["O", 0.6223, 0.9644, 0.8533], ["O", 0.7056, 0.0085, 0.691], ["O", 0.533, 0.6614, 0.8578], ["O", 0.6107, 0.8703, 0.7462], ["Ti", 0.8322, 0.3257, 0.9389], ["O", 0.8533, 0.7611, 0.8066], ["Sn", 0.4584, 0.8108, 0.9393], ["Ti", 0.5548, 0.3436, 0.825], ["Ti", 0.5442, 0.8701, 0.7101], ["Sn", 0.4326, 0.1233, 0.7277], ["O", 0.9247, 0.51, 0.8871], ["O", 0.5397, 0.5104, 0.9591], ["O", 0.1636, 0.8547, 0.6447], ["O", 0.6941, 0.3175, 0.912], ["O", 0.5882, 0.2372, 0.6981], ["Ti", 0.8068, 0.2847, 0.7902], ["Ti", 0.7537, 0.4816, 0.8847], ["O", 0.4451, 0.9539, 0.7153], ["O", 0.0626, 0.8415, 0.6948], ["O", 0.7767, 0.8677, 0.8519], ["O", 0.694, 0.3363, 0.8074], ["O", 0.8359, 0.7363, 0.9599], ["Sn", 0.704, 0.1815, 0.6706], ["O", 0.4936, 0.4589, 0.6906], ["O", 0.2972, 0.6226, 0.7978], ["O", 0.7017, 0.8567, 0.6435], ["O", 0.031, 0.5262, 0.6452], ["O", 0.3146, 0.1355, 0.696], ["O", 0.4999, 0.6788, 0.912], ["O", 0.3043, 0.6439, 0.9604], ["O", 0.9924, 0.3931, 0.7996], ["Ti", 0.998, 0.9412, 0.7836], ["O", 0.4312, 0.2983, 0.7441], ["O", 0.4167, 0.9, 0.8145], ["O", 0.9847, 0.3411, 0.9179], ["O", 0.8407, 0.665, 0.6433], ["O", 0.5339, 0.9162, 0.9012], ["Sn", 0.0018, 0.6742, 0.6623], ["O", 0.2569, 0.4022, 0.9147], ["Ti", 0.8032, 0.0349, 0.8311], ["Ti", 0.9177, 0.4633, 0.7305], ["Sn", 0.5438, 0.3455, 0.9355], ["O", 0.9864, 0.9758, 0.6432], ["O", 0.0834, 0.496, 0.7466], ["Sn", 0.2514, 0.0671, 0.879], ["O", 0.1364, 0.8424, 0.9611], ["O", 0.7936, 0.3126, 0.7519], ["O", 0.0218, 0.1073, 0.6876], ["O", 0.5438, 0.037, 0.6471], ["O", 0.6561, 0.3243, 0.6457], ["O", 0.8932, 0.5687, 0.6973], ["O", 0.6658, 0.5383, 0.9127], ["Sn", 0.1089, 0.694, 0.8877], ["Ti", 0.1373, 0.462, 0.9367], ["O", 0.0424, 0.0389, 0.9611], ["Ti", 0.3663, 0.5197, 0.6636], ["Ti", 0.7002, 0.6839, 0.8321], ["O", 0.4647, 0.454, 0.6406], ["O", 0.3799, 0.2064, 0.8069], ["O", 0.7938, 0.8059, 0.6956], ["O", 0.3917, 0.0626, 0.849]]}, "structure_after_r2scan": {"lattice_angstrom": [[9.567, 5.524, 0.0], [-9.567, 5.524, 0.0], [0.0, 0.0, 46.399]], "sites_fractional": [["Ga", 0.0027, 0.5002, 0.6056], ["Ga", 0.1679, 0.8356, 0.6048], ["Ga", 0.9952, 0.9935, 0.6035], ["Ga", 0.168, 0.3341, 0.6035], ["Ga", 0.3362, 0.6669, 0.6037], ["Ga", 0.33, 0.1641, 0.6032], ["Ga", 0.4982, 0.4963, 0.6027], ["Ga", 0.667, 0.8337, 0.6045], ["Ga", 0.5056, 0.0037, 0.6077], ["Ga", 0.6664, 0.3327, 0.6053], ["Ga", 0.8322, 0.6656, 0.6043], ["Ga", 0.8367, 0.1673, 0.6045], ["N", 0.169, 0.6687, 0.5915], ["N", 0.3366, 0.9996, 0.5917], ["N", 0.1629, 0.1641, 0.5907], ["N", 0.333, 0.499, 0.5894], ["N", 0.5015, 0.8363, 0.5915], ["N", 0.4996, 0.3293, 0.5904], ["N", 0.6649, 0.6654, 0.5909], ["N", 0.8336, 0.0008, 0.5903], ["N", 0.6704, 0.1683, 0.5915], ["N", 0.8336, 0.497, 0.5912], ["N", 0.0006, 0.8313, 0.5898], ["N", 0.0015, 0.3345, 0.5909], ["Ga", 0.1668, 0.667, 0.5492], ["Ga", 0.3343, 0.9994, 0.5493], ["Ga", 0.1659, 0.1663, 0.5486], ["Ga", 0.3332, 0.5, 0.5481], ["Ga", 0.5004, 0.8345, 0.5493], ["Ga", 0.5005, 0.3327, 0.5485], ["Ga", 0.6668, 0.6669, 0.5488], ["Ga", 0.8334, 0.0004, 0.5486], ["Ga", 0.6669, 0.1667, 0.5494], ["Ga", 0.8333, 0.4992, 0.5492], ["Ga", 0.0002, 0.8329, 0.5484], ["Ga", 0.9999, 0.3337, 0.5489], ["N", 0.0, 0.5, 0.5349], ["N", 0.1667, 0.8333, 0.5349], ["N", 0.0, 0.0, 0.5349], ["N", 0.1667, 0.3333, 0.5349], ["N", 0.3333, 0.6667, 0.5349], ["N", 0.3333, 0.1667, 0.5349], ["N", 0.5, 0.5, 0.5349], ["N", 0.6667, 0.8333, 0.5349], ["N", 0.5, 0.0, 0.5349], ["N", 0.6667, 0.3333, 0.5349], ["N", 0.8333, 0.6667, 0.5349], ["N", 0.8333, 0.1667, 0.5349], ["Ga", 0.0, 0.5, 0.4928], ["Ga", 0.1667, 0.8333, 0.4928], ["Ga", 0.0, 0.0, 0.4928], ["Ga", 0.1667, 0.3333, 0.4928], ["Ga", 0.3333, 0.6667, 0.4928], ["Ga", 0.3333, 0.1667, 0.4928], ["Ga", 0.5, 0.5, 0.4928], ["Ga", 0.6667, 0.8333, 0.4928], ["Ga", 0.5, 0.0, 0.4928], ["Ga", 0.6667, 0.3333, 0.4928], ["Ga", 0.8333, 0.6667, 0.4928], ["Ga", 0.8333, 0.1667, 0.4928], ["N", 0.1667, 0.6667, 0.479], ["N", 0.3333, 1.0, 0.479], ["N", 0.1667, 0.1667, 0.479], ["N", 0.3333, 0.5, 0.479], ["N", 0.5, 0.8333, 0.479], ["N", 0.5, 0.3333, 0.479], ["N", 0.6667, 0.6667, 0.479], ["N", 0.8333, 1.0, 0.479], ["N", 0.6667, 0.1667, 0.479], ["N", 0.8333, 0.5, 0.479], ["N", 0.0, 0.8333, 0.479], ["N", 1.0, 0.3333, 0.479], ["Ga", 0.1667, 0.6667, 0.4368], ["Ga", 0.3333, 1.0, 0.4368], ["Ga", 0.1667, 0.1667, 0.4368], ["Ga", 0.3333, 0.5, 0.4368], ["Ga", 0.5, 0.8333, 0.4368], ["Ga", 0.5, 0.3333, 0.4368], ["Ga", 0.6667, 0.6667, 0.4368], ["Ga", 0.8333, 1.0, 0.4368], ["Ga", 0.6667, 0.1667, 0.4368], ["Ga", 0.8333, 0.5, 0.4368], ["Ga", 0.0, 0.8333, 0.4368], ["Ga", 1.0, 0.3333, 0.4368], ["N", 0.0, 0.5, 0.423], ["N", 0.1667, 0.8333, 0.423], ["N", 0.0, 0.0, 0.423], ["N", 0.1667, 0.3333, 0.423], ["N", 0.3333, 0.6667, 0.423], ["N", 0.3333, 0.1667, 0.423], ["N", 0.5, 0.5, 0.423], ["N", 0.6667, 0.8333, 0.423], ["N", 0.5, 0.0, 0.423], ["N", 0.6667, 0.3333, 0.423], ["N", 0.8333, 0.6667, 0.423], ["N", 0.8333, 0.1667, 0.423], ["Ga", 0.0, 0.5, 0.3808], ["Ga", 0.1667, 0.8333, 0.3808], ["Ga", 0.0, 0.0, 0.3808], ["Ga", 0.1667, 0.3333, 0.3808], ["Ga", 0.3333, 0.6667, 0.3808], ["Ga", 0.3333, 0.1667, 0.3808], ["Ga", 0.5, 0.5, 0.3808], ["Ga", 0.6667, 0.8333, 0.3808], ["Ga", 0.5, 0.0, 0.3808], ["Ga", 0.6667, 0.3333, 0.3808], ["Ga", 0.8333, 0.6667, 0.3808], ["Ga", 0.8333, 0.1667, 0.3808], ["N", 0.1667, 0.6667, 0.367], ["N", 0.3333, 1.0, 0.367], ["N", 0.1667, 0.1667, 0.367], ["N", 0.3333, 0.5, 0.367], ["N", 0.5, 0.8333, 0.367], ["N", 0.5, 0.3333, 0.367], ["N", 0.6667, 0.6667, 0.367], ["N", 0.8333, 1.0, 0.367], ["N", 0.6667, 0.1667, 0.367], ["N", 0.8333, 0.5, 0.367], ["N", 0.0, 0.8333, 0.367], ["N", 1.0, 0.3333, 0.367], ["H", 0.3333, 1.0, 0.345], ["H", 0.1667, 0.1667, 0.345], ["H", 0.3333, 0.5, 0.345], ["H", 0.5, 0.8333, 0.345], ["H", 0.6667, 0.6667, 0.345], ["H", 0.6667, 0.1667, 0.345], ["H", 0.8333, 0.5, 0.345], ["H", 0.0, 0.8333, 0.345], ["H", 1.0, 0.3333, 0.345], ["Ga", 0.9994, 0.5002, 0.0], ["Ga", 0.166, 0.8356, 0.0001], ["Ga", 0.0043, 0.0055, 0.9996], ["Ga", 0.165, 0.3319, 0.002], ["Ga", 0.329, 0.6626, 0.0], ["Ga", 0.3371, 0.1712, 0.0017], ["Ga", 0.5029, 0.4994, 0.9989], ["Ga", 0.6617, 0.8302, 1.0], ["Ga", 0.4968, 0.9963, 0.9988], ["Ga", 0.6685, 0.3347, 0.0028], ["Ga", 0.8341, 0.6742, 0.9995], ["Ga", 0.8288, 0.1655, 0.0001], ["N", 0.1648, 0.6672, 0.0135], ["N", 0.333, 0.0015, 0.0135], ["N", 0.1689, 0.1685, 0.0149], ["N", 0.3354, 0.499, 0.0134], ["N", 0.4961, 0.83, 0.014], ["N", 0.503, 0.3368, 0.0151], ["N", 0.6662, 0.6668, 0.0139], ["N", 0.8319, 0.9988, 0.0123], ["N", 0.6622, 0.1631, 0.0145], ["N", 0.837, 0.5076, 0.0134], ["N", 0.9997, 0.8369, 0.0141], ["N", 0.9972, 0.3322, 0.0142], ["Ga", 0.1665, 0.6669, 0.0557], ["Ga", 0.3337, 0.0001, 0.0557], ["Ga", 0.1668, 0.1666, 0.0565], ["Ga", 0.3345, 0.5003, 0.0557], ["Ga", 0.4995, 0.8331, 0.0558], ["Ga", 0.5003, 0.3343, 0.0565], ["Ga", 0.6666, 0.6665, 0.0557], ["Ga", 0.8332, 0.9997, 0.0553], ["Ga", 0.6655, 0.1653, 0.0561], ["Ga", 0.8346, 0.5021, 0.0558], ["Ga", 0.9998, 0.8337, 0.0558], ["Ga", 0.9993, 0.3331, 0.0561], ["N", 0.0, 0.5, 0.0698], ["N", 0.1667, 0.8333, 0.0698], ["N", 0.0, 0.0, 0.0698], ["N", 0.1667, 0.3333, 0.0698], ["N", 0.3333, 0.6667, 0.0698], ["N", 0.3333, 0.1667, 0.0698], ["N", 0.5, 0.5, 0.0698], ["N", 0.6667, 0.8333, 0.0698], ["N", 0.5, 0.0, 0.0698], ["N", 0.6667, 0.3333, 0.0698], ["N", 0.8333, 0.6667, 0.0698], ["N", 0.8333, 0.1667, 0.0698], ["Ga", 0.0, 0.5, 0.1119], ["Ga", 0.1667, 0.8333, 0.1119], ["Ga", 0.0, 0.0, 0.1119], ["Ga", 0.1667, 0.3333, 0.1119], ["Ga", 0.3333, 0.6667, 0.1119], ["Ga", 0.3333, 0.1667, 0.1119], ["Ga", 0.5, 0.5, 0.1119], ["Ga", 0.6667, 0.8333, 0.1119], ["Ga", 0.5, 0.0, 0.1119], ["Ga", 0.6667, 0.3333, 0.1119], ["Ga", 0.8333, 0.6667, 0.1119], ["Ga", 0.8333, 0.1667, 0.1119], ["N", 0.1667, 0.6667, 0.1257], ["N", 0.3333, 1.0, 0.1257], ["N", 0.1667, 0.1667, 0.1257], ["N", 0.3333, 0.5, 0.1257], ["N", 0.5, 0.8333, 0.1257], ["N", 0.5, 0.3333, 0.1257], ["N", 0.6667, 0.6667, 0.1257], ["N", 0.8333, 1.0, 0.1257], ["N", 0.6667, 0.1667, 0.1257], ["N", 0.8333, 0.5, 0.1257], ["N", 0.0, 0.8333, 0.1257], ["N", 1.0, 0.3333, 0.1257], ["Ga", 0.1667, 0.6667, 0.1679], ["Ga", 0.3333, 1.0, 0.1679], ["Ga", 0.1667, 0.1667, 0.1679], ["Ga", 0.3333, 0.5, 0.1679], ["Ga", 0.5, 0.8333, 0.1679], ["Ga", 0.5, 0.3333, 0.1679], ["Ga", 0.6667, 0.6667, 0.1679], ["Ga", 0.8333, 1.0, 0.1679], ["Ga", 0.6667, 0.1667, 0.1679], ["Ga", 0.8333, 0.5, 0.1679], ["Ga", 0.0, 0.8333, 0.1679], ["Ga", 1.0, 0.3333, 0.1679], ["N", 0.0, 0.5, 0.1817], ["N", 0.1667, 0.8333, 0.1817], ["N", 0.0, 0.0, 0.1817], ["N", 0.1667, 0.3333, 0.1817], ["N", 0.3333, 0.6667, 0.1817], ["N", 0.3333, 0.1667, 0.1817], ["N", 0.5, 0.5, 0.1817], ["N", 0.6667, 0.8333, 0.1817], ["N", 0.5, 0.0, 0.1817], ["N", 0.6667, 0.3333, 0.1817], ["N", 0.8333, 0.6667, 0.1817], ["N", 0.8333, 0.1667, 0.1817], ["Ga", 0.0, 0.5, 0.2239], ["Ga", 0.1667, 0.8333, 0.2239], ["Ga", 0.0, 0.0, 0.2239], ["Ga", 0.1667, 0.3333, 0.2239], ["Ga", 0.3333, 0.6667, 0.2239], ["Ga", 0.3333, 0.1667, 0.2239], ["Ga", 0.5, 0.5, 0.2239], ["Ga", 0.6667, 0.8333, 0.2239], ["Ga", 0.5, 0.0, 0.2239], ["Ga", 0.6667, 0.3333, 0.2239], ["Ga", 0.8333, 0.6667, 0.2239], ["Ga", 0.8333, 0.1667, 0.2239], ["N", 0.1667, 0.6667, 0.2377], ["N", 0.3333, 1.0, 0.2377], ["N", 0.1667, 0.1667, 0.2377], ["N", 0.3333, 0.5, 0.2377], ["N", 0.5, 0.8333, 0.2377], ["N", 0.5, 0.3333, 0.2377], ["N", 0.6667, 0.6667, 0.2377], ["N", 0.8333, 1.0, 0.2377], ["N", 0.6667, 0.1667, 0.2377], ["N", 0.8333, 0.5, 0.2377], ["N", 0.0, 0.8333, 0.2377], ["N", 1.0, 0.3333, 0.2377], ["H", 0.3333, 1.0, 0.2597], ["H", 0.1667, 0.1667, 0.2597], ["H", 0.3333, 0.5, 0.2597], ["H", 0.5, 0.8333, 0.2597], ["H", 0.6667, 0.6667, 0.2597], ["H", 0.6667, 0.1667, 0.2597], ["H", 0.8333, 0.5, 0.2597], ["H", 0.0, 0.8333, 0.2597], ["H", 1.0, 0.3333, 0.2597], ["O", 0.091, 0.6805, 0.8447], ["O", 0.3618, 0.2151, 0.9626], ["O", 0.1141, 0.8726, 0.8022], ["Ti", 0.1317, 0.2676, 0.8414], ["Sn", 0.3722, 0.4807, 0.7237], ["Ti", 0.3092, 0.9827, 0.803], ["O", 0.5576, 0.4694, 0.8197], ["O", 0.0733, 0.9115, 0.8578], ["Ti", 0.6341, 0.743, 0.7666], ["O", 0.2064, 0.426, 0.6942], ["O", 0.2261, 0.4513, 0.8512], ["O", 0.1242, 0.0249, 0.9123], ["Sn", 0.2545, 0.2222, 0.7733], ["Sn", 0.3499, 0.5395, 0.8844], ["O", 0.6204, 0.3368, 0.8612], ["O", 0.9419, 0.1643, 0.8494], ["O", 0.3045, 0.1527, 0.6433], ["Ti", 0.1153, 0.4305, 0.7776], ["O", 0.9146, 0.9938, 0.8043], ["O", 0.6876, 0.3456, 0.9638], ["O", 0.7564, 0.8164, 0.9083], ["O", 0.3834, 0.224, 0.908], ["O", 0.851, 0.1769, 0.6454], ["O", 0.1557, 0.2865, 0.8015], ["Ti", 0.3873, 0.7089, 0.8173], ["O", 0.3599, 0.0011, 0.7667], ["O", 0.2173, 0.5984, 0.906], ["Sn", 0.2086, 0.2003, 0.9362], ["Sn", 0.135, 0.0001, 0.6694], ["Sn", 0.468, 0.287, 0.6682], ["O", 0.3567, 0.6453, 0.6425], ["O", 0.4338, 0.6603, 0.7], ["O", 0.7307, 0.0754, 0.8004], ["Ti", 0.671, 0.674, 0.9365], ["O", 0.0042, 0.7454, 0.9101], ["O", 0.8019, 0.17, 0.961], ["Ti", 0.4491, 0.9234, 0.8631], ["Ti", 0.6344, 0.8114, 0.8819], ["Sn", 0.023, 0.2849, 0.6746], ["O", 0.8089, 0.6235, 0.8575], ["O", 0.4722, 0.9635, 0.9602], ["O", 0.157, 0.3231, 0.9621], ["Ti", 0.9907, 0.7631, 0.8365], ["O", 0.5538, 0.7262, 0.8039], ["Sn", 0.8601, 0.7051, 0.719], ["O", 0.1028, 0.0384, 0.7608], ["O", 0.2339, 0.2033, 0.8571], ["O", 0.8689, 0.3041, 0.6944], ["O", 0.8237, 0.8032, 0.7542], ["O", 0.2852, 0.8831, 0.8876], ["O", 0.8635, 0.5717, 0.7477], ["O", 0.619, 0.7896, 0.9608], ["O", 0.1749, 0.3523, 0.6436], ["Ti", 0.814, 0.9339, 0.6714], ["O", 0.2323, 0.3765, 0.7536], ["O", 0.9943, 0.4699, 0.96], ["O", 0.3835, 0.7252, 0.858], ["Ti", 0.0211, 0.8574, 0.9396], ["O", 0.5345, 0.5787, 0.7508], ["O", 0.6336, 0.9768, 0.8553], ["O", 0.6892, 0.996, 0.6909], ["O", 0.5453, 0.6221, 0.8644], ["O", 0.5843, 0.8455, 0.746], ["Ti", 0.8324, 0.3133, 0.9397], ["O", 0.8377, 0.7287, 0.8083], ["Sn", 0.4605, 0.8042, 0.9395], ["Ti", 0.5233, 0.2945, 0.8283], ["Ti", 0.5284, 0.8534, 0.7092], ["Sn", 0.4118, 0.0995, 0.7276], ["O", 0.928, 0.4947, 0.8866], ["O", 0.5409, 0.5028, 0.9593], ["O", 0.1507, 0.8407, 0.6452], ["O", 0.6953, 0.304, 0.9129], ["O", 0.5664, 0.2193, 0.698], ["Ti", 0.7699, 0.2448, 0.7881], ["Ti", 0.7549, 0.4617, 0.8854], ["O", 0.4256, 0.9325, 0.7138], ["O", 0.0376, 0.8199, 0.695], ["O", 0.7528, 0.8426, 0.8489], ["O", 0.6392, 0.2732, 0.8051], ["O", 0.836, 0.7269, 0.9593], ["Sn", 0.685, 0.1672, 0.6701], ["O", 0.4503, 0.4266, 0.692], ["O", 0.2479, 0.5947, 0.7933], ["O", 0.6942, 0.8526, 0.6433], ["O", 0.0196, 0.5115, 0.6455], ["O", 0.2911, 0.109, 0.6964], ["O", 0.4962, 0.6656, 0.914], ["O", 0.3028, 0.6389, 0.9602], ["O", 0.954, 0.3603, 0.7979], ["Ti", 0.9668, 0.9001, 0.7828], ["O", 0.4057, 0.2635, 0.7453], ["O", 0.396, 0.8775, 0.8171], ["O", 0.9829, 0.3274, 0.9184], ["O", 0.8313, 0.6556, 0.6429], ["O", 0.5284, 0.8985, 0.9006], ["Sn", 0.9866, 0.6571, 0.6625], ["O", 0.252, 0.3835, 0.9138], ["Ti", 0.7989, 0.0205, 0.8315], ["Ti", 0.8806, 0.4304, 0.7293], ["Sn", 0.5436, 0.3342, 0.9359], ["O", 0.9762, 0.9663, 0.6431], ["O", 0.0486, 0.4667, 0.7442], ["Sn", 0.2537, 0.0543, 0.8787], ["O", 0.1374, 0.8326, 0.9611], ["O", 0.7555, 0.274, 0.7498], ["O", 0.9995, 0.0989, 0.6869], ["O", 0.5282, 0.0239, 0.6466], ["O", 0.6409, 0.3125, 0.6459], ["O", 0.8654, 0.5461, 0.6959], ["O", 0.6638, 0.5233, 0.913], ["Sn", 0.1102, 0.6799, 0.8873], ["Ti", 0.1355, 0.4511, 0.9367], ["O", 0.0437, 0.0287, 0.9605], ["Ti", 0.3478, 0.5079, 0.6625], ["Ti", 0.6847, 0.645, 0.8348], ["O", 0.4592, 0.4514, 0.6413], ["O", 0.3435, 0.1699, 0.8056], ["O", 0.7705, 0.7903, 0.6958], ["O", 0.4017, 0.0667, 0.8482]]}, "definitions": "The barrier for holes is the channel's valence edge less the insulator's, and that for electrons is the insulator's conduction edge less the channel's. By our own rule, the glass's valence edge passes over one filled level for every 20 anions, which in oxides usually puts it 0.2 to 0.7 eV under the highest, and with nitrogen can put it further. Its conduction edge passes over up to as many empty levels that are spread over fewer than ten atoms.", "run_times": ["r²SCAN and HSE06 on the channel's crystal (4 atoms): 11 s on 16 vCPUs (Intel Xeon).", "melt, quench and vibrations of the glass with PET-MAD, 6 runs (105 atoms): 1,969 to 2,118 s each on 4 vCPUs (AMD EPYC).", "r²SCAN relaxation of the glass in the DFT code, 6 runs (105 atoms): 303 to 502 s each on 16 vCPUs (Intel Xeon).", "levels of the glass in the DFT code, once with HSE06 and twice with dielectric-dependent PBE0, 6 runs (105 atoms): 465 to 864 s each on 16 vCPUs (Intel Xeon).", "melt and quench of the insulator on the channel with PET-MAD, 10 runs (288 atoms): 714 to 1,967 s each on 16 vCPUs (AMD EPYC, Intel Xeon).", "r²SCAN relaxation of the stack in the DFT code, 10 runs (378 atoms): 444 to 991 s each on 16 vCPUs (Intel Xeon)."]}